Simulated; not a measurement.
{"material": "amorphous Ti₀.₆La₀.₄O₁.₈ on GaN", "family": "amorphous insulators on GaN and silicon carbide", "design": {"channel": "GaN", "host": "Ti", "guest": "La", "share": 0.4, "nitrogen": 0}, "what": "one cell of amorphous Ti₀.₆La₀.₄O₁.₈", "formula": "La14Ti21O63", "method": "Quenched from the melt with the learned potential PET-MAD, which also gave the vibrations, and relaxed with its cell in r²SCAN (our DFT code). The gap with vibrations is from one snapshot, so its difference from the gap at rest is noisy. A gap is at Γ. It passes over one filled level for every 20 anions, and up to as many empty ones that are spread over fewer than ten atoms. The optical permittivity is from r²SCAN in VASP.", "check_against_measurements": {"summary": "Barriers for holes were compared with 18 photoemission values from three groups, mostly of simple oxides on GaN. A change of insulator within one group's values was 0.63 eV off, against 1.03 eV for predicting no change, but among the metal oxides alone it was hardly better than predicting no change. Barriers for electrons failed the same check (1.6 eV off, no better than no change), and oxynitrides, the interface's own dipole and the other properties are unchecked.", "properties": {"barrier for holes": {"bar": "missed, with an error in a change of 0.63 eV, where 0.5 was allowed and predicting no change gives 1.03", "least_change_taken_as_resolved": "0.65 eV"}}, "failed": {"barrier for electrons": "an error in a change of 1.63 eV, against a bar of 0.50 and 1.60 for predicting no change"}}, "known_limit": "Against 12 measured cases on GaN and SiC, ten of this method's conduction edges were within about 0.8 eV, as often high as low. MgO's was about 3 eV too low, and that of an oxide of Al and Ti 1.5 eV too high. So a change in the barrier for electrons between insulators was no better than predicting none.", "caveats": ["By our own rule, a cell is partly crystallised if its cations' strongest Bragg peak is over half a perfect crystal's. Glassy ones have 0.15 to 0.4 of it, and some lie between.", "The hybrid's gaps of these glasses can miss those of real films by about 2 eV either way. Silica's is 9.9 eV against a measured 8.9 (Afanas'ev and Stesmans, 2000), and MgO's barriers on GaN are 2.3 eV for holes and 0.1 for electrons, against a measured 1.2 and 2.8 (Supardan and colleagues, 2019)."], "quench_ps": 14.1, "partly_crystallised": false, "density_g_cm3": 4.565, "optical_permittivity_zz": 4.376, "gap_ev": {"r2scan": 3.605, "hse06": 4.809, "dielectric_dependent_pbe0": 5.369, "dielectric_dependent_pbe0_with_vibrations": 5.231}, "cations": {"La": {"anions_around": 7.643, "median_bond_angstrom": 2.524}, "Ti": {"anions_around": 4.857, "median_bond_angstrom": 1.882}}, "largest_force_left_ev_angstrom": 0.037, "structure_from_learned_potential": {"lattice_angstrom": [[11.331, 0.0, 0.0], [0.0, 11.331, 0.0], [0.0, 0.0, 11.331]], "sites_fractional": [["La", 0.3003, 0.4653, 0.3112], ["La", 0.612, 0.215, 0.0912], ["La", 0.117, 0.0935, 0.3387], ["Ti", 0.8739, 0.0527, 0.046], ["Ti", 0.2668, 0.4098, 0.8826], ["O", 0.8122, 0.795, 0.383], ["O", 0.0255, 0.9393, 0.702], ["La", 0.8849, 0.6229, 0.5427], ["O", 0.9271, 0.0231, 0.3465], ["O", 0.0914, 0.4502, 0.3835], ["O", 0.1112, 0.4946, 0.9129], ["O", 0.2704, 0.9359, 0.8327], ["O", 0.7104, 0.2803, 0.2675], ["La", 0.4439, 0.9764, 0.4895], ["O", 0.5675, 0.7276, 0.7729], ["O", 0.9665, 0.6754, 0.0037], ["O", 0.2688, 0.3792, 0.5248], ["O", 0.5246, 0.7666, 0.5456], ["Ti", 0.5784, 0.9943, 0.8429], ["O", 0.966, 0.6512, 0.7505], ["Ti", 0.3582, 0.183, 0.2248], ["O", 0.7189, 0.9384, 0.8012], ["La", 0.9467, 0.8218, 0.2333], ["O", 0.8572, 0.5095, 0.3494], ["Ti", 0.0105, 0.1227, 0.7662], ["O", 0.5757, 0.8082, 0.2869], ["Ti", 0.1084, 0.5954, 0.7732], ["Ti", 0.6138, 0.5034, 0.5739], ["O", 0.1728, 0.1241, 0.7271], ["O", 0.9561, 0.2726, 0.2706], ["O", 0.2943, 0.561, 0.8092], ["O", 0.0331, 0.6323, 0.2252], ["O", 0.4479, 0.3088, 0.2589], ["O", 0.6814, 0.6164, 0.4634], ["O", 0.2586, 0.6538, 0.433], ["Ti", 0.1054, 0.5921, 0.0662], ["Ti", 0.4889, 0.5043, 0.0641], ["O", 0.1883, 0.7447, 0.7361], ["O", 0.8052, 0.2105, 0.9871], ["O", 0.7374, 0.5664, 0.6862], ["Ti", 0.6531, 0.7805, 0.4182], ["O", 0.6197, 0.4222, 0.0907], ["O", 0.0265, 0.7688, 0.4942], ["O", 0.6934, 0.3778, 0.5191], ["Ti", 0.1712, 0.7887, 0.4392], ["La", 0.6479, 0.4692, 0.3013], ["Ti", 0.2638, 0.2336, 0.6197], ["Ti", 0.181, 0.9057, 0.7025], ["O", 0.7827, 0.7929, 0.637], ["O", 0.8348, 0.893, 0.0526], ["La", 0.0531, 0.2857, 0.0676], ["O", 0.3132, 0.3208, 0.7537], ["O", 0.2068, 0.2662, 0.9474], ["O", 0.5304, 0.5046, 0.7191], ["O", 0.1387, 0.8752, 0.3085], ["O", 0.6546, 0.9335, 0.5014], ["Ti", 0.6492, 0.5867, 0.8136], ["Ti", 0.8324, 0.5791, 0.0225], ["O", 0.4139, 0.126, 0.0876], ["O", 0.925, 0.4577, 0.0994], ["O", 0.7464, 0.6879, 0.9187], ["O", 0.949, 0.0395, 0.8926], ["O", 0.7873, 0.1672, 0.462], ["O", 0.7674, 0.4654, 0.9034], ["La", 0.8597, 0.9661, 0.5295], ["Ti", 0.6236, 0.8306, 0.6617], ["Ti", 0.977, 0.4796, 0.2614], ["O", 0.7428, 0.2772, 0.732], ["O", 0.7573, 0.6357, 0.1492], ["O", 0.9312, 0.3819, 0.5687], ["O", 0.1565, 0.4593, 0.1491], ["O", 0.2249, 0.6852, 0.0355], ["O", 0.4859, 0.4937, 0.4736], ["O", 0.5081, 0.9555, 0.7025], ["O", 0.3796, 0.1423, 0.589], ["O", 0.5238, 0.6322, 0.9759], ["O", 0.4568, 0.5561, 0.2091], ["Ti", 0.8101, 0.2751, 0.5809], ["La", 0.3447, 0.5614, 0.6066], ["La", 0.3383, 0.1277, 0.8898], ["Ti", 0.8203, 0.3143, 0.8628], ["O", 0.9755, 0.2752, 0.8353], ["O", 0.51, 0.9024, 0.9581], ["O", 0.0065, 0.0741, 0.1231], ["O", 0.1196, 0.2214, 0.5195], ["O", 0.5535, 0.1434, 0.8895], ["O", 0.2068, 0.2334, 0.2176], ["La", 0.6368, 0.7941, 0.0864], ["La", 0.3617, 0.7515, 0.8909], ["O", 0.7622, 0.0823, 0.172], ["La", 0.8906, 0.825, 0.8443], ["O", 0.3389, 0.0699, 0.338], ["Ti", 0.0915, 0.3837, 0.5242], ["Ti", 0.8281, 0.1766, 0.2987], ["O", 0.3874, 0.4054, 0.9859], ["O", 0.1216, 0.5097, 0.639], ["O", 0.244, 0.9008, 0.5474], ["O", 0.91, 0.1394, 0.6477]]}, "structure_after_r2scan": {"lattice_angstrom": [[11.126, -0.291, -0.419], [-0.291, 11.142, 0.157], [-0.419, 0.157, 11.638]], "sites_fractional": [["La", 0.314, 0.4649, 0.3178], ["La", 0.6314, 0.2504, 0.0569], ["La", 0.1264, 0.1023, 0.3396], ["Ti", 0.8789, 0.0421, 0.0351], ["Ti", 0.2731, 0.4127, 0.8934], ["O", 0.7801, 0.8047, 0.3826], ["O", 0.0201, 0.9276, 0.7047], ["La", 0.8878, 0.613, 0.5537], ["O", 0.9299, 0.015, 0.3444], ["O", 0.1052, 0.4414, 0.377], ["O", 0.1143, 0.4946, 0.9119], ["O", 0.2643, 0.9357, 0.8403], ["O", 0.724, 0.2769, 0.2409], ["La", 0.4449, 0.9912, 0.5039], ["O", 0.5554, 0.6912, 0.7686], ["O", 0.9547, 0.6677, 0.0038], ["O", 0.2641, 0.3946, 0.5612], ["O", 0.5072, 0.7539, 0.5512], ["Ti", 0.5779, 0.005, 0.8333], ["O", 0.9777, 0.661, 0.7554], ["Ti", 0.3814, 0.1957, 0.2294], ["O", 0.7103, 0.9293, 0.7953], ["La", 0.9369, 0.8181, 0.2516], ["O", 0.8806, 0.5395, 0.3511], ["Ti", 0.0086, 0.1132, 0.7636], ["O", 0.5432, 0.8265, 0.3075], ["Ti", 0.1181, 0.5946, 0.7658], ["Ti", 0.6045, 0.4731, 0.5607], ["O", 0.1714, 0.1209, 0.7314], ["O", 0.9673, 0.2489, 0.2673], ["O", 0.2952, 0.5606, 0.8047], ["O", 0.0518, 0.6523, 0.2162], ["O", 0.4693, 0.3233, 0.2788], ["O", 0.6733, 0.6031, 0.4694], ["O", 0.2546, 0.6684, 0.4411], ["Ti", 0.1055, 0.6049, 0.0506], ["Ti", 0.5035, 0.5458, 0.0803], ["O", 0.2045, 0.7468, 0.7126], ["O", 0.7989, 0.182, 0.9609], ["O", 0.7481, 0.5192, 0.68], ["Ti", 0.6274, 0.7758, 0.4311], ["O", 0.6483, 0.474, 0.0889], ["O", 0.0115, 0.7743, 0.4758], ["O", 0.6777, 0.3532, 0.4951], ["Ti", 0.1681, 0.8002, 0.4451], ["La", 0.6691, 0.4606, 0.3038], ["Ti", 0.2682, 0.2399, 0.6361], ["Ti", 0.18, 0.9117, 0.702], ["O", 0.772, 0.7718, 0.6499], ["O", 0.8353, 0.8841, 0.0492], ["La", 0.0548, 0.2967, 0.0741], ["O", 0.3174, 0.3121, 0.7816], ["O", 0.2128, 0.2721, 0.9682], ["O", 0.529, 0.4711, 0.7016], ["O", 0.1438, 0.8856, 0.3139], ["O", 0.6462, 0.925, 0.5236], ["Ti", 0.6588, 0.5354, 0.7963], ["Ti", 0.8076, 0.5846, 0.0484], ["O", 0.441, 0.1507, 0.0944], ["O", 0.9064, 0.4597, 0.1188], ["O", 0.7379, 0.641, 0.9093], ["O", 0.9536, 0.0266, 0.8897], ["O", 0.7809, 0.1483, 0.4397], ["O", 0.7223, 0.4026, 0.8871], ["La", 0.8606, 0.9511, 0.5258], ["Ti", 0.6175, 0.8133, 0.677], ["Ti", 0.9944, 0.5054, 0.2598], ["O", 0.7289, 0.2362, 0.6981], ["O", 0.7646, 0.6781, 0.1579], ["O", 0.9245, 0.3681, 0.5453], ["O", 0.1537, 0.4752, 0.1498], ["O", 0.2213, 0.7023, 0.0091], ["O", 0.4663, 0.4886, 0.4731], ["O", 0.4862, 0.9301, 0.7157], ["O", 0.3851, 0.1589, 0.597], ["O", 0.5133, 0.698, 0.0296], ["O", 0.4794, 0.5595, 0.2271], ["Ti", 0.8044, 0.2525, 0.5575], ["La", 0.3601, 0.5938, 0.6117], ["La", 0.3362, 0.1265, 0.9083], ["Ti", 0.8049, 0.2801, 0.8308], ["O", 0.968, 0.2655, 0.8212], ["O", 0.52, 0.9299, 0.9587], ["O", 0.0129, 0.0766, 0.1197], ["O", 0.1255, 0.2209, 0.5212], ["O", 0.5454, 0.1573, 0.8693], ["O", 0.2288, 0.2506, 0.2236], ["La", 0.6305, 0.8516, 0.1294], ["La", 0.3775, 0.763, 0.8812], ["O", 0.757, 0.0671, 0.1542], ["La", 0.8843, 0.8107, 0.8501], ["O", 0.3568, 0.0787, 0.3387], ["Ti", 0.093, 0.383, 0.5202], ["Ti", 0.8311, 0.1577, 0.2839], ["O", 0.4029, 0.4388, 0.9966], ["O", 0.0961, 0.5182, 0.6305], ["O", 0.2343, 0.9241, 0.5476], ["O", 0.9097, 0.1273, 0.6358]]}, "run_times": ["r²SCAN and HSE06 on the channel's crystal in our DFT code (4 atoms): 11 s on 16 vCPUs (Intel Xeon).", "melt, quench and vibrations of the glass with PET-MAD, 6 runs (98 atoms): 758 to 932 s each on 4 vCPUs (Intel Xeon).", "r²SCAN relaxation of the glass in our DFT code, 6 runs (98 atoms): 260 to 879 s each on 16 vCPUs (AMD EPYC, Intel Xeon).", "levels of the glass in our DFT code, once with HSE06 and twice with dielectric-dependent PBE0, 6 runs (98 atoms): 252 to 942 s each on 16 vCPUs (AMD EPYC, Intel Xeon).", "melt and quench of the insulator on the channel with PET-MAD, 10 runs (275 atoms): 605 to 1,850 s each on 16 vCPUs (AMD EPYC, Intel Xeon).", "r²SCAN relaxation of the stack in our DFT code, 10 runs (365 atoms): 373 to 986 s each on 16 vCPUs (AMD EPYC, Intel Xeon)."]}